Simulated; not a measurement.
{"formula": "ScSi2", "space_group": "I4_1/amd", "property": "plasma frequency and Fermi velocity", "method": {"name": "r²SCAN", "program": "The DFT code and BoltzTraP2 26.3.1", "known_error": "In our tests on 28 metals, its plasma frequencies missed the measured ones by 13% in the median and were mostly too high, most of all in the magnets Fe and FeSn, at 1.7 and 2.6 times the measured."}, "notes": ["BoltzTraP2 interpolated the bands from 273 irreducible k-points. The sums over the Fermi surface are at 300 K, without spin–orbit coupling. The plasma frequency is Drude's, unscreened. All electrons are taken to have one mean free path λ, which isn't calculated. Correlations that make electrons heavier are left out."], "structure": {"origin_choice": 2, "cell": {"a": 3.695, "c": 29.663}, "sites": [["Sc", "8e", 0, 0.25, 0.0519], ["Si", "4a", 0, 0.75, 0.125], ["Si", "4b", 0, 0.25, 0.375], ["Si", "8e", 0, 0.25, 0.2253]], "relaxed_in": "r²SCAN", "starting_structure": "a calculated one from the Alexandria database"}, "values": {"plasma_frequency_eV": 4.81, "rms_fermi_velocity_1e5_m_per_s": 6.03, "resistivity_times_mean_free_path_1e-16_ohm_m2": 14.1, "lowest_plasma_frequency_eV": 2.58, "highest_plasma_frequency_eV": 5.59, "resistivity_times_mean_free_path_along_best_axis_1e-16_ohm_m2": 10.6, "resistivity_times_mean_free_path_along_worst_axis_1e-16_ohm_m2": 41.1}, "ground_state": {"method": "r²SCAN", "program": "dft", "energy_above_hull_meV_per_atom": 76, "magnetic_order": "none"}, "notes_on_the_results": {"notes": ["The plasma frequency is 5.59 eV in the ab plane and 2.58 along c, with a root mean square of 4.81.", "The resistivity times λ is 10.6 × 10⁻¹⁶ Ω m² in the ab plane and 41.1 along c, with a harmonic mean of 14.1."]}, "run_times": {"this_property": ["r²SCAN single point with band energies (12 atoms, 256 k-points, bands at 51 k-points): 11 s on 4 vCPUs (AMD EPYC).", "r²SCAN single point with band energies, 4 runs (12 atoms, 256 k-points): from 10 s (bands at 132 k-points) to 13 s (bands at 320 k-points) on 16 vCPUs (AMD EPYC), summing to 44 s.", "BoltzTraP2, band interpolation and Boltzmann transport, 3 runs (12 atoms, 7 bands): from 4 s (51 irreducible k-points) to 5 s (273 irreducible k-points) on 4 vCPUs (Intel Xeon), summing to 14 s.", "Together these used 13 vCPU-minutes."]}}